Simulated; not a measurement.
{"material": "amorphous Ni₄₄P₂₅Pt₁₆Au₁₅", "nominal_atomic_percent": {"Au": 15.0, "Ni": 44.0, "P": 25.0, "Pt": 16.0}, "how_its_cells_were_made": "The learned potential PET-MAD-S 1.6 cooled 6 melts of about 100 atoms (starting temperature 1600 to 1800 K) at 18 to 20 K/ps, with its pressure corrected to DFT's, to 45% of their starting temperature, and then to 300 K in a few ps. VASP, in r²SCAN at one k-point, without spin, then relaxed each glass's atoms and volume at 0 K. So fast a quench leaves more disorder than a real glass has, and the composition may really crystallise or unmix.", "cell": "Number 4 of 6. One cell's values scatter about the glass's.", "atoms_in_the_cell": {"Au": 15, "Ni": 44, "P": 25, "Pt": 16}, "structure": {"method": "A learned potential's quench, relaxed in r²SCAN by VASP.", "cubic_cell_side_angstrom": 11.02, "positions_angstrom": {"Au": [[2.22, 0.32, 10.92], [6.0, 10.57, 9.73], [10.03, 3.14, 9.28], [2.0, 6.13, 1.22], [6.27, 8.11, 0.68], [8.22, 0.96, 9.08], [3.43, 2.54, 9.9], [6.48, 4.61, 1.93], [10.68, 10.21, 7.83], [1.63, 6.58, 3.98], [9.2, 7.9, 6.08], [10.3, 10.17, 5.11], [7.81, 9.62, 7.74], [6.66, 2.11, 3.04], [1.38, 1.33, 8.5]], "Ni": [[3.97, 4.25, 0.83], [3.02, 6.84, 7.67], [0.07, 4.94, 7.7], [2.27, 1.73, 6.14], [7.91, 1.9, 0.52], [2.91, 1.87, 3.8], [3.23, 10.48, 5.91], [0.25, 4.71, 2.6], [9.82, 1.56, 7.18], [1.43, 8.34, 9.17], [4.5, 10.28, 0.83], [6.54, 5.55, 9.9], [10.81, 5.35, 0.11], [4.9, 1.46, 5.77], [5.96, 3.16, 10.55], [5.73, 8.64, 3.29], [7.16, 5.92, 5.76], [7.92, 9.44, 4.18], [1.23, 3.82, 4.9], [9.22, 1.26, 2.85], [3.86, 8.0, 5.57], [8.43, 7.88, 2.27], [5.36, 6.28, 3.95], [4.0, 1.6, 1.52], [2.39, 3.97, 7.2], [6.4, 8.32, 5.82], [10.54, 0.64, 10.09], [9.78, 8.06, 9.05], [8.37, 5.93, 0.64], [7.75, 3.79, 8.18], [7.4, 6.98, 8.01], [0.53, 7.48, 7.09], [10.82, 1.72, 4.98], [4.19, 6.65, 10.78], [9.2, 3.65, 1.56], [9.15, 5.63, 9.28], [3.25, 9.97, 8.63], [3.82, 8.1, 1.74], [10.52, 5.7, 5.43], [10.83, 10.72, 1.34], [5.32, 10.28, 7.17], [0.63, 1.97, 2.68], [3.7, 5.51, 5.71], [1.64, 9.07, 4.84]], "P": [[3.61, 3.3, 5.39], [7.95, 7.39, 10.07], [1.46, 0.31, 4.64], [4.47, 4.74, 9.74], [7.99, 3.99, 10.61], [6.97, 2.5, 6.45], [10.04, 3.31, 3.65], [4.51, 6.09, 1.97], [3.47, 8.77, 10.52], [3.62, 9.08, 3.69], [10.14, 1.73, 0.92], [6.27, 10.47, 5.25], [5.84, 1.13, 0.5], [0.44, 2.87, 6.81], [5.27, 6.8, 6.91], [8.93, 5.54, 7.07], [3.75, 0.84, 7.62], [1.56, 5.78, 6.26], [9.2, 10.0, 2.52], [7.29, 7.27, 4.04], [10.85, 9.53, 10.31], [0.26, 6.47, 9.3], [10.15, 6.46, 1.87], [2.43, 3.0, 1.95], [2.29, 8.8, 7.01]], "Pt": [[1.47, 8.74, 0.69], [8.69, 9.42, 0.04], [8.72, 5.48, 3.46], [2.16, 10.59, 2.59], [2.12, 5.12, 9.58], [3.42, 4.49, 3.35], [5.29, 4.62, 7.63], [5.17, 8.13, 8.81], [5.7, 1.96, 8.23], [5.82, 3.84, 4.98], [4.82, 0.06, 3.55], [8.86, 3.61, 5.67], [0.92, 3.0, 0.24], [7.03, 10.63, 1.88], [10.94, 8.41, 2.9], [8.1, 0.86, 5.3]]}}, "density": {"method": "The volume that VASP's r²SCAN gave after the learned potential's quench.", "known_error": "Against 31 measured amorphous metals it was 3% high on average, and its root-mean-square error in a change was 9%.", "g_per_cm3": 11.7}, "resistivity": {"method": "Calculated by the Kubo–Greenwood formula, in r²SCAN without spin, by our plane-wave PAW DFT code, at 500 eV on a shifted 3×3×3 mesh. The formula's delta function is broadened to a half-width of 0.1 eV at 1/e of its height. The conductivity is averaged over the axes. The structure is VASP's relaxed one, with no thermal motion, so the temperature enters only by the Fermi function. Spin–orbit coupling, localisation beyond the cell, and a real sample's impurities, voids and surfaces are left out.", "known_error": "It narrowly missed our bar on 93 measured amorphous metals with under 40% of Mn, Fe and Co. It was about 10% low on average, and the root-mean-square error of the logarithm was 26% (32% among films), against 53% for one constant. By a split made afterwards, the 71 that are based on transition metals give 21% against 28%, with 83% of clearly different pairs in the right order, where our bar is 85%. All ten that measure over 300 µΩ cm came out at 0.4 to 0.7 of that. Only one of the 93 held nitrogen, and none was a boride or phosphide of an early transition metal.", "at_300_k_microohm_cm": 157.0, "at_other_broadenings_microohm_cm": {"0.05 eV": 159.0, "0.2 eV": 155.0, "0.4 eV": 157.0}, "notes_on_the_results": {"cautions": ["Among the checked alloys that were calculated at 100 to 200 µΩ cm, one constant did as well as this method (22%), so a small difference from another such alloy may not be real."]}}, "density_of_states": {"method": "Our sums over the same levels, in r²SCAN without spin, by our plane-wave PAW DFT code, each broadened by exp(−x²/s²) with s = 0.15 eV, and counting both spins.", "known_error": "It wasn't checked against measurements. A measured Sommerfeld coefficient is larger than the bare one, by the electrons' coupling to vibrations and spins.", "at_the_fermi_level_per_ev_and_atom": 0.44}, "run_times": ["r²SCAN ground state and Kubo–Greenwood sums in our DFT code (100 atoms): 225 s on 16 vCPUs (AMD EPYC)."]}